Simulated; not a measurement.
{"formula": "SrSn3", "space_group": "R-3m", "property": "dilute substitutional solute", "of": {"solute": "Al"}, "method": {"name": "r²SCAN supercell, relaxed in a fixed cell and corrected for its strain", "program": "dft", "known_error": "In pure non-magnetic metals, plain r²SCAN missed 22 measured heats of solution by 0.13 eV on average and up to 0.5, 32 changes of volume by 0.6 Å³ and up to 3.8, with transition metals' the worst, and 18 bindings with a vacancy by 0.07 eV and up to 0.2, and all three heats at saturation were 0.3 to 0.7 eV too high; no compound was checked."}, "notes": ["One atom of Al took the place of one of Sn or Sr in a supercell of 48 atoms that repeats every 12.0 Å, and the atoms were relaxed in the fixed cell. Each of four unlike sites was calculated.", "An element's sites are numbered in the order in which the structure lists them.", "The values leave out spin–orbit coupling.", "The remaining notes are on the crystal's structure and ground state.", "r²SCAN puts grey tin, the reference for Sn, about 0.1 eV per atom too far below white tin, the metal (against the real difference in Mehl et al., arXiv:2010.07168). So a metal's formation energy can be about 0.1 eV too high for each Sn atom, as our fit to measured intermetallics also finds, with a wide scatter. That changes its energy above the hull only where elemental Sn is a competing phase."], "structure": {"cell": {"a": 6.918, "c": 34.377}, "sites": [["Sr", "6c", 0, 0, 0.138], ["Sr", "6c", 0, 0, 0.2969], ["Sn", "18h", 0.1451, 0.8549, 0.4519], ["Sn", "18h", 0.1556, 0.8444, 0.0464]], "relaxed_in": "r²SCAN", "starting_structure": "a calculated one from the Materials Project"}, "values": {"replaces": "Sn", "site": ["Sn", "18h", 0.1451, 0.8549, 0.4519], "heat_of_solution_from_its_element_eV": 0.51, "chemical_potential_of_the_replaced_atom_for_that_heat_from_its_element_eV": 0.0, "heat_of_solution_at_saturation_eV": 0.51, "change_of_volume_Å3_per_solute_atom": -7.3}, "ground_state": {"method": "r²SCAN", "program": "dft", "energy_above_hull_meV_per_atom": 63, "magnetic_order": "none"}, "notes_on_the_results": {"notes": ["Its heat of solution on Sn1 is 0.51 eV, counted from fcc Al (space group Fm-3m). By these energies the host lies above a mixture of other phases, and so can't grow in equilibrium. The conditions that those would set stand in for its growth, with a chemical potential, counted from the element at 0 K, of 0.00 eV for Sn. The heat would be 0.57 eV on Sn2, 1.27 eV on Sr2 and 1.35 eV on Sr1. None of the compounds of Al that were calculated would form first in that growth, so the heat at saturation is the same. The higher the heat at saturation, the less dissolves. The host lies 63 meV per atom above its competing phases of other formulas, and is taken as level with them for the chemical potentials, which is a convention: setting them by the host and some of those phases could move a heat by many times that much.", "With the Al on Sn1, relaxing moves the nearest atoms: 4 Sn by 0.07 Å inwards on average; 3 Sr by 0.02 Å inwards on average. The Al ends 0.10 Å off the site, and as nearest neighbours has 4 Sn at 2.88 to 3.06 Å and 3 Sr at 3.51 to 3.53 Å. By the cell's stress and the host's bulk modulus, each atom of Al would shrink the crystal by 7.3 Å³, or 24% of a mean atom's volume. This state has no moments, and no run started with one on the solute.", "On Sn2 the Al would change the volume by −7.3 Å³, and has 8 Sn at 3.02 to 3.67 Å and 4 Sr at 3.51 to 3.68 Å. On Sr2 it would change the volume by −5.7 Å³, ends 1.47 Å off the site, and has 5 Sn at 2.68 to 2.96 Å. On Sr1 it would change the volume by −6.5 Å³, ends 0.87 Å off the site, and has 5 Sn at 2.88 to 3.22 Å.", "No site between the atoms was calculated. Each cell was relaxed again after the Al had been pushed 0.3 Å off its place, so that no symmetry could hold it. That lowered the cell's energy by 0.08 eV for the lone Al on Sr2, and the results above are for that form. A lower form may still have been missed. Zero-point motion and the entropy of vibrations are left out."]}, "run_times": {"this_property": ["Choice of a supercell: 3 s on 16 vCPUs (AMD EPYC).", "r²SCAN single point (16 atoms, 324 k-points): 1.9 min on 4 vCPUs (Intel Xeon 6975P-C).", "r²SCAN single point, 12 runs: from 20 s (16 atoms, 324 k-points) to 6.7 min (48 atoms, 108 k-points) on 16 vCPUs, summing to 40 min.", "r²SCAN relaxation in a fixed cell, 13 runs (48 atoms, 18 k-points): from 41 s (4 steps) to 2.9 min (10 steps) on 16 vCPUs, summing to 16 min.", "Together these used 15 vCPU-hours.", "Its runs, timed or not, include those on the perfect crystal, but not any shared ones behind its elements' energies and its competing phases."]}}